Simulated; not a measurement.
{"material": "amorphous SiO₂/largely crystalline HfO₂ with an oxide layer of 50% B and 50% Sc, at 10.9×10¹⁴ cations/cm²", "family": "thinner and thicker dipole layers between amorphous silica and largely crystalline hafnia", "design": {"dopant": "Sc", "codopant": "B", "share": 50, "cations": 12}, "added_cations_1e14_per_cm2": {"B": 5.44, "Sc": 5.44}, "method": "Learned potentials made this structure. NEP89 quenched the two films, and PET-MAD relaxed them, and then, with every mass set to 25 u, melted the middle of the stack at 5000 K, held it at 3200 K for 4.5 ps, cooled it to 1400 K in 9 ps and then to 100 K, and relaxed it. r²SCAN at 500 eV (PAW, Γ point, dipole correction) then relaxed it for up to 12 steps, towards 0.12 eV/Å. Atoms tagged 0 stayed where the potentials put them, and those tagged 2 moved as one body. The undoped stacks' and crystalline oxides' values were calculated beforehand in the DFT code, with the same PAW files. A threshold shift is the vacuum step of a blank, which is the same stack with a layer of HfO₂, less this stack's. The blank's layer has as many cations as this one. What HSE06 adds to the blank is taken from a blank with eight. No cell was tested for whether bonds still join the silica to the hafnia.", "check_against_measurements": "At this dose the method failed its check. With La, Al and Y, mean shifts from the blank were 0.37 V off, where predicting no shift gives 0.29, though the three came out in the measured order. From the stack with no layer, which wasn't the check's zero, they were 0.20 V off. The measured values were interpolated or scaled from other doses, and the other elements and quantities are unchecked at this one. No measured shift was compared for B. Measured with Sc alone, in other stacks: −0.05 V for a whole film of its oxide, with fixed charge taken out (Adachi et al., ECS Transactions 11(4), 157, 2007).", "limits": "There is no silicon channel, gate metal or fixed charge, and the layer was put at the interface by hand. The potentials have no explicit long-range electrostatics. PET-MAD's energies favour large dipoles more than r²SCAN's do, so it probably exaggerates differences between layers. The slab's free faces can set its gap. The melt's height is fixed by an assumed volume for each oxide, which the added thickness mostly repeats.", "note": "This is one small glass. Its step scatters from glass to glass by 0.6 to 1.2 V, depending on the layer, so only the mean of many is a prediction. A state's shares are as the DFT code divides it among the atoms, and another division would give other shares.", "zero_of_the_shifts": "The blank only adds HfO₂ to HfO₂, which should shift nothing, yet its vacuum step lies 0.41 ± 0.05 V from that of the stack with no layer, for an unknown cause. So the zero of these shifts is unsure by about that much, and those from the blank were mostly more negative than the measured ones. This layer's mean shift is negative from the blank and positive from the stack with no layer, so the calculation doesn't show which way it moves a threshold.", "threshold_shift_of_all_cells_V": {"mean": -0.246, "standard_error": 0.081, "cells": 127, "mean_from_the_stack_with_no_layer": 0.161}, "r2SCAN": {"vacuum_step_hafnia_less_silica_eV": -1.165, "slab_gap_eV": 4.125, "highest_filled_state_shares": {"O": 0.95, "Si": 0.01, "Hf": 0.01, "Sc": 0.01, "B": 0.02}, "lowest_empty_state_shares": {"O": 0.41, "Si": 0.0, "Hf": 0.58, "Sc": 0.01, "B": 0.0}, "threshold_shift_V": -0.921, "largest_force_left_eV_per_angstrom": 0.099, "dopants": {"B": {"effective_coordination_number": 2.94, "oxygen_bond_angstrom": 1.372, "share_of_its_oxygens_on_Si": 0.12, "share_of_its_oxygens_on_Hf": 0.59}, "Sc": {"effective_coordination_number": 5.08, "oxygen_bond_angstrom": 2.073, "share_of_its_oxygens_on_Si": 0.33, "share_of_its_oxygens_on_Hf": 0.46}}, "Si_O_Si_bridges": 42, "oxygens_on_one_Si": 12, "O_O_bonds": 0}, "structure_from_the_learned_potentials": {"cell_angstrom": [10.5, 10.5, 30.0], "elements": "O O Si O Si O O O O O Si Si O O O O O O O Si O O Si O O O O O Si O O O O Si O Si O Si O O Si O O O Si O O O Si O Si Si Si Si Si O O O O O O O O O Si Si Si Si O Si O Si O O O Hf O O O O O O O Hf Hf O O O O O Hf Hf O O O O O O Hf Hf O O Hf O Hf O O Hf Hf O Hf Hf O O Hf O Hf O O Hf O O O O O O Hf O Hf O O Hf O O O Hf O Hf Hf O O Hf Hf O Sc Sc Sc O O O O O B B O O Sc Sc O O O Sc B O B O O O B O O O O B", "tags": "111011001000011111000100110010101011101010011011010000000011000001111111212212121112222111212211112111111221122112221222212122221122111211222112111111111111111111111111111111", "positions_angstrom": [[3.009, 5.766, 12.092], [10.163, 4.277, 9.482], [1.208, 0.663, 9.369], [2.556, 7.418, 8.845], [2.307, 4.542, 11.347], [5.233, 4.52, 15.247], [2.048, 0.667, 8.018], [3.734, 3.728, 6.084], [1.375, 9.652, 9.899], [0.396, 8.59, 7.8], [4.088, 7.032, 8.494], [5.14, 9.681, 6.965], [4.251, 5.845, 7.407], [3.14, 3.254, 11.82], [10.171, 4.331, 16.182], [6.344, 4.502, 12.754], [0.338, 7.438, 10.319], [10.226, 9.147, 12.541], [7.866, 5.01, 7.695], [4.957, 4.532, 6.768], [5.914, 10.472, 8.167], [8.062, 0.081, 9.655], [1.022, 4.642, 8.658], [4.654, 8.32, 7.704], [9.149, 2.355, 10.837], [6.313, 8.853, 10.271], [7.579, 8.41, 7.996], [7.849, 2.363, 8.434], [9.874, 3.813, 11.019], [9.134, 9.117, 5.923], [10.244, 1.126, 8.859], [1.551, 3.405, 7.746], [7.029, 4.243, 10.093], [1.189, 8.236, 9.148], [0.712, 0.803, 18.123], [0.536, 7.896, 11.903], [4.748, 7.798, 12.125], [7.139, 3.821, 8.514], [10.39, 7.183, 17.404], [9.204, 5.132, 5.552], [3.295, 7.277, 12.641], [6.347, 9.361, 5.89], [3.873, 10.435, 6.292], [2.201, 4.882, 9.748], [0.867, 1.335, 19.669], [7.524, 7.031, 5.809], [7.007, 6.58, 11.363], [0.755, 4.219, 11.794], [2.306, 0.413, 6.434], [1.713, 1.585, 10.577], [7.704, 5.474, 6.146], [7.001, 9.549, 8.99], [0.225, 5.644, 5.94], [2.143, 3.384, 6.204], [7.676, 8.526, 6.37], [5.615, 3.677, 7.985], [6.231, 4.824, 5.74], [2.024, 1.841, 5.701], [4.94, 6.651, 9.791], [1.476, 1.631, 13.225], [0.423, 7.21, 5.484], [0.58, 5.734, 7.533], [1.295, 9.807, 5.768], [1.266, 4.502, 5.375], [0.193, 8.676, 6.208], [5.757, 7.498, 10.914], [7.242, 4.993, 11.504], [8.803, 1.504, 9.461], [8.825, 4.746, 11.892], [6.431, 3.806, 14.226], [3.807, 0.767, 12.193], [2.558, 1.72, 11.985], [9.15, 6.819, 22.79], [8.608, 9.763, 15.44], [7.401, 9.572, 24.564], [5.654, 8.283, 24.184], [3.719, 9.884, 20.572], [2.155, 4.299, 22.6], [7.48, 5.346, 20.927], [3.905, 1.889, 24.623], [1.592, 4.875, 15.066], [5.737, 5.413, 19.123], [1.656, 3.108, 16.721], [9.157, 3.04, 24.188], [0.402, 0.455, 23.09], [5.659, 4.291, 22.604], [0.406, 1.889, 24.617], [6.656, 8.907, 16.44], [3.035, 9.929, 17.564], [0.184, 2.786, 19.796], [9.152, 8.284, 24.183], [9.302, 9.371, 20.485], [3.898, 9.573, 24.558], [7.402, 7.131, 24.611], [5.471, 1.887, 19.722], [0.554, 8.205, 20.742], [3.863, 4.077, 20.003], [0.278, 0.348, 20.812], [7.402, 5.7, 23.084], [7.352, 1.131, 19.162], [7.67, 2.892, 20.106], [4.041, 4.463, 17.248], [7.44, 6.431, 19.017], [3.629, 1.883, 17.563], [2.616, 8.286, 20.947], [3.9, 7.133, 24.61], [3.903, 4.328, 24.556], [2.654, 3.396, 18.58], [9.696, 0.393, 16.788], [0.398, 9.574, 24.555], [3.901, 5.702, 23.084], [8.339, 3.984, 16.901], [9.056, 4.922, 18.784], [7.407, 1.887, 24.625], [3.903, 0.455, 23.096], [0.404, 4.33, 24.552], [2.287, 0.945, 16.306], [5.656, 9.542, 22.606], [2.153, 6.822, 22.786], [5.657, 3.037, 24.191], [2.156, 1.569, 22.802], [3.779, 6.692, 20.88], [5.652, 6.815, 22.794], [0.186, 5.473, 20.968], [2.15, 9.545, 22.6], [9.155, 4.294, 22.601], [2.156, 3.041, 24.186], [5.656, 1.566, 22.809], [4.12, 0.494, 18.973], [8.497, 1.982, 17.398], [9.153, 1.57, 22.804], [7.404, 0.452, 23.097], [2.451, 1.66, 19.801], [7.69, 0.16, 20.866], [1.782, 5.216, 18.682], [2.152, 8.285, 24.18], [6.295, 8.026, 18.599], [5.807, 3.891, 20.442], [0.402, 5.704, 23.079], [7.407, 4.328, 24.559], [9.147, 9.545, 22.604], [9.296, 4.025, 20.561], [0.374, 6.619, 19.351], [0.403, 7.134, 24.606], [10.116, 8.64, 14.416], [3.42, 5.711, 15.428], [2.039, 8.286, 17.093], [8.901, 7.559, 19.768], [6.346, 3.676, 17.199], [3.313, 7.224, 14.235], [0.324, 1.394, 15.296], [3.583, 0.633, 15.013], [7.187, 9.537, 15.324], [0.441, 2.059, 14.034], [6.5, 9.828, 14.249], [2.138, 8.227, 12.063], [10.058, 5.063, 14.001], [5.053, 0.639, 13.743], [3.445, 6.944, 16.934], [6.079, 2.274, 14.158], [7.851, 4.233, 14.929], [3.74, 6.103, 18.901], [6.322, 9.058, 17.734], [0.17, 6.742, 13.0], [5.225, 4.147, 16.637], [5.978, 10.344, 18.215], [8.133, 6.26, 17.039], [2.179, 7.713, 19.029], [9.346, 6.784, 16.572], [10.124, 3.074, 13.765], [8.862, 10.182, 18.597], [9.498, 6.878, 15.221], [0.774, 9.518, 15.99], [1.007, 4.083, 16.028]]}, "structure_after_r2SCAN": {"cell_angstrom": [10.5, 10.5, 30.0], "elements": "O O Si O Si O O O O O Si Si O O O O O O O Si O O Si O O O O O Si O O O O Si O Si O Si O O Si O O O Si O O O Si O Si Si Si Si Si O O O O O O O O O Si Si Si Si O Si O Si O O O Hf O O O O O O O Hf Hf O O O O O Hf Hf O O O O O O Hf Hf O O Hf O Hf O O Hf Hf O Hf Hf O O Hf O Hf O O Hf O O O O O O Hf O Hf O O Hf O O O Hf O Hf Hf O O Hf Hf O Sc Sc Sc O O O O O B B O O Sc Sc O O O Sc B O B O O O B O O O O B", "tags": "111011001000011111000100110010101011101010011011010000000011000001111111212212121112222111212211112111111221122112221222212122221122111211222112111111111111111111111111111111", "positions_angstrom": [[3.112, 5.648, 12.199], [10.208, 4.201, 9.509], [1.134, 0.649, 9.312], [2.556, 7.418, 8.845], [2.366, 4.51, 11.32], [5.162, 3.991, 14.881], [2.048, 0.667, 8.018], [3.734, 3.728, 6.084], [1.309, 9.659, 9.902], [0.396, 8.59, 7.8], [4.088, 7.032, 8.494], [5.14, 9.681, 6.965], [4.251, 5.845, 7.407], [3.168, 3.172, 11.7], [10.084, 3.935, 15.769], [6.29, 4.379, 12.566], [0.323, 7.354, 10.224], [10.195, 8.987, 12.406], [7.866, 5.01, 7.695], [4.957, 4.532, 6.768], [5.914, 10.472, 8.167], [8.049, 0.062, 9.672], [1.022, 4.642, 8.658], [4.654, 8.32, 7.704], [9.144, 2.281, 10.796], [6.29, 8.848, 10.28], [7.579, 8.41, 7.996], [7.849, 2.363, 8.434], [9.925, 3.688, 11.042], [9.134, 9.117, 5.923], [10.185, 1.072, 8.74], [1.551, 3.405, 7.746], [7.057, 4.272, 10.054], [1.189, 8.236, 9.148], [0.699, 0.327, 17.653], [0.57, 7.796, 11.784], [4.74, 7.766, 12.189], [7.139, 3.821, 8.514], [10.015, 6.721, 16.894], [9.204, 5.132, 5.552], [3.26, 7.232, 12.647], [6.347, 9.361, 5.89], [3.873, 10.435, 6.292], [2.221, 4.915, 9.745], [0.826, 0.847, 19.197], [7.524, 7.031, 5.809], [7.011, 6.578, 11.396], [0.806, 4.242, 11.785], [2.306, 0.413, 6.434], [1.541, 1.648, 10.502], [7.704, 5.474, 6.146], [7.001, 9.549, 8.99], [0.225, 5.644, 5.94], [2.143, 3.384, 6.204], [7.676, 8.526, 6.37], [5.615, 3.677, 7.985], [6.231, 4.824, 5.74], [2.024, 1.841, 5.701], [4.916, 6.663, 9.818], [1.616, 1.498, 13.146], [0.423, 7.21, 5.484], [0.58, 5.734, 7.533], [1.295, 9.807, 5.768], [1.266, 4.502, 5.375], [0.193, 8.676, 6.208], [5.751, 7.49, 10.943], [7.273, 4.988, 11.459], [8.786, 1.472, 9.421], [8.857, 4.7, 11.84], [6.344, 3.366, 13.833], [3.738, 0.591, 11.748], [2.562, 1.641, 11.796], [9.057, 6.284, 22.253], [8.492, 9.297, 15.134], [7.307, 9.037, 24.026], [5.56, 7.748, 23.647], [3.645, 9.385, 20.026], [2.062, 3.764, 22.063], [7.391, 4.818, 20.416], [3.811, 1.354, 24.085], [1.549, 4.637, 14.818], [5.631, 4.915, 18.646], [1.568, 2.665, 16.214], [9.063, 2.505, 23.651], [0.309, -0.08, 22.552], [5.565, 3.756, 22.066], [0.313, 1.354, 24.08], [6.485, 8.371, 15.938], [3.077, 9.494, 16.975], [0.217, 2.352, 19.254], [9.058, 7.749, 23.645], [9.197, 8.87, 19.974], [3.804, 9.038, 24.021], [7.308, 6.596, 24.073], [5.395, 1.391, 19.224], [0.463, 7.755, 20.127], [3.756, 3.568, 19.508], [0.176, -0.114, 20.314], [7.309, 5.165, 22.546], [7.27, 0.637, 18.671], [7.625, 2.397, 19.582], [3.912, 3.947, 16.803], [7.306, 5.966, 18.559], [3.482, 1.436, 17.089], [2.508, 7.812, 20.342], [3.806, 6.598, 24.072], [3.809, 3.794, 24.018], [2.475, 2.906, 18.146], [9.647, -0.056, 16.378], [0.305, 9.04, 24.017], [3.807, 5.167, 22.546], [8.225, 3.468, 16.492], [8.974, 4.485, 18.286], [7.313, 1.352, 24.088], [3.81, -0.08, 22.559], [0.311, 3.795, 24.014], [2.233, 0.526, 15.734], [5.563, 9.007, 22.068], [2.06, 6.287, 22.249], [5.563, 2.502, 23.653], [2.062, 1.034, 22.264], [3.668, 6.226, 20.354], [5.559, 6.281, 22.256], [0.097, 5.026, 20.409], [2.056, 9.01, 22.063], [9.061, 3.759, 22.063], [2.062, 2.506, 23.649], [5.562, 1.031, 22.271], [4.051, 0.032, 18.456], [8.437, 1.493, 16.973], [9.06, 1.035, 22.267], [7.311, -0.083, 22.56], [2.408, 1.138, 19.358], [7.577, -0.338, 20.366], [1.658, 4.76, 18.117], [2.058, 7.75, 23.642], [6.18, 7.568, 18.147], [5.72, 3.368, 19.917], [0.308, 5.169, 22.541], [7.314, 3.793, 24.021], [9.053, 9.01, 22.066], [9.247, 3.556, 20.029], [0.258, 6.169, 18.739], [0.31, 6.599, 24.068], [9.997, 8.194, 14.178], [3.478, 5.293, 15.032], [2.314, 7.853, 16.373], [8.75, 7.068, 19.339], [6.22, 3.092, 16.84], [3.071, 7.18, 14.248], [0.119, 1.02, 14.866], [3.616, 0.132, 14.536], [7.096, 9.066, 14.91], [0.36, 1.78, 13.704], [6.499, 9.429, 13.802], [2.177, 8.122, 11.88], [10.129, 4.828, 13.725], [5.036, 0.181, 13.213], [3.702, 6.44, 16.556], [5.966, 1.879, 13.506], [7.756, 3.615, 14.577], [3.663, 5.585, 18.421], [6.205, 8.565, 17.245], [0.307, 6.63, 12.896], [5.117, 3.599, 16.268], [5.912, 9.874, 17.688], [7.818, 5.696, 16.557], [2.087, 7.262, 18.381], [8.994, 6.28, 16.088], [10.069, 2.772, 13.284], [8.794, 9.701, 18.128], [9.129, 6.388, 14.73], [0.765, 9.1, 15.554], [0.934, 3.731, 15.673]]}, "run_times": ["melt and quench of 2 cells with the learned potential PET-MAD, 64 runs (174 atoms): 3,039 to 5,379 s each on 4 vCPUs (AMD EPYC).", "r²SCAN relaxation, 127 runs (174 atoms): 98 to 826 s each on 16 vCPUs (AMD EPYC, Intel Xeon).", "HSE06 single point, 4 runs (174 atoms): 584 to 919 s each on 16 vCPUs (AMD EPYC, Intel Xeon)."]}